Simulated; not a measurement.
{"formula": "RuIr", "space_group": "P-6m2", "property": "orbital make-up of the electronic states", "method": {"name": "r²SCAN, with Löwdin's projections of the states", "program": "our DFT code", "known_error": "In our tests on 61 crystals, our DFT code and VASP agreed within 0.05 eV on a centre and 1 point on a share nine times in ten, but another choice of orbitals often changes a share by 10 to 60% of itself, and typically moves a centre by 0.1 eV, or by 0.3 for an early metal's d and 0.7 for a metal's p."}, "notes": ["Our DFT code projects the states on free atoms' orbitals, made orthogonal by Löwdin's method, and our own script averages over energy, so counts and shares are approximate.", "A shell's centre is the mean energy of the middle 80% of its filled states, over all its element's atoms, and its marks are the means around their 10% and 90% points. Its count includes its share of the bonds, so a formally empty shell has one too.", "Energies are from the Fermi level, and states are counted down to −12 eV. A shell may have gaps between its marks, so its centre is a mean and needn't be a level. Weight in a distant band can pull a mark far out, and the centre too.", "Densities of states are of both spins, and are converged to about 5%, except beside narrow peaks and in dips. Those at the Fermi level are averaged over about 0.1 eV, so beside a steep edge they take in its tail.", "The rest of the states lies in shells that aren't named, such as most elements' outer s, or in no orbital, as between the atoms. Most metals' empty p shells aren't projected on, so their neighbours' counts and shares take in part of that weight.", "These states are calculated without spin–orbit coupling, which would split Ir 5d."], "structure": {"cell": {"a": 2.721, "c": 4.322}, "sites": [["Ru", "1a", 0, 0, 0], ["Ir", "1d", "1/3", "2/3", 0.5]], "relaxed_in": "r²SCAN", "starting_structure": "a calculated one from the Materials Project"}, "values": {"filled_shells": {"Ru 4d": {"electrons_per_atom": 7.2, "centre_eV": -3.44, "lower_mark_eV": -6.4, "upper_mark_eV": -0.9}, "Ir 5d": {"electrons_per_atom": 7.8, "centre_eV": -4.23, "lower_mark_eV": -6.8, "upper_mark_eV": -1.3}}, "states_at_the_fermi_level_per_eV_per_atom": 0.88, "mean_states_per_eV_per_atom_in_ranges_from_the_fermi_level": {"−1.5 to 0 eV": 0.78, "−0.3 to 0 eV": 0.78, "0 to 0.3 eV": 0.99, "0 to 1.5 eV": 1.37}, "shares_at_the_fermi_level_percent": {"Ru 4d": 54, "Ir 5d": 40, "the rest": 5}, "states_at_the_fermi_level_per_eV_per_atom_of_its_element": {"Ru 4d": 0.95, "Ir 5d": 0.71}}, "ground_state": {"method": "r²SCAN", "program": "our DFT code", "energy_above_hull_meV_per_atom": 21, "magnetic_order": "none"}, "notes_on_the_results": {"notes": ["Within 1.5 eV of the Fermi level the density of states, per eV and atom and averaged over about 0.1 eV, is highest (1.81) at +1.05 eV. It stays above half of that from +0.03 to +1.43 eV. Within 1.5 eV of the Fermi level it is lowest (0.54) at the upper end of that range.", "The remaining notes are on the crystal's structure and ground state.", "The crystal lies 21 meV per atom above another structure of this formula, one from our own calculations in space group Pmma."]}, "run_times": {"this_property": ["Our DFT code, r²SCAN single point with density of states (2 atoms, 1,800 k-points, 11,760-point k-mesh for the density of states): 16 s on 4 vCPUs (Intel Xeon)."]}}